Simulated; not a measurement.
{"formula": "Y2Fe3Ni", "space_group": "R-3m", "property": "magnetocrystalline anisotropy and orbital moments", "method": {"name": "r²SCAN with spin–orbit coupling, in the projected form, by second variation, summed by tetrahedra, without the spins' canting", "program": "dft", "known_error": "On 20 ferromagnetic metals in our tests, given their measured structures and orders, it had the measured easy direction for 16 and the anisotropy constant within a factor of two for 10, but another order can reverse its sign. r²SCAN has no unique form for spins that can tilt. On 60 random magnets with small cells, in the DFT code but with smearing, older PAW data and coarser k-meshes, the spin–orbit part in its multicollinear form, which we trust less, differed from the projected form's by a median of 21%, and had the other sign for 6."}, "notes": ["The anisotropy field is 2K/M, the magnetic hardness is √(K/μ₀M²), and the bound on the energy product is for a coercivity as large as that field.", "The anisotropy is for 0 K, and includes the dipolar energy. We haven't tested the orbital moments against measurements.", "The remaining notes are on the crystal's structure and ground state.", "r²SCAN puts the magnetic metals Cr, Fe and Co too low in energy beside many of their compounds, so one that has been made can seem unstable, most of all where that element is among its competing phases.", "r²SCAN can give a metal moments that are too large, or that the real one lacks, and can choose the wrong order."], "structure": {"cell": {"a": 5.151, "c": 12.874}, "sites": [["Y", "6c", 0, 0, 0.3753], ["Fe", "9d", 0.5, 0, 0.5], ["Ni", "3a", 0, 0, 0]], "relaxed_in": "r²SCAN", "starting_structure": "a guess, made by putting other elements into another crystal's structure, and relaxing or resizing it with learned potentials"}, "values": {"anisotropy_constant_MJ_per_m3": 0.11, "anisotropy_energy_meV_per_magnetic_atom": 0.017, "easy_axis": "c", "direction_is_clear_of_the_k_point_error": true, "anisotropy_field_T": 0.38, "magnetic_hardness_parameter": 0.5, "bound_on_the_energy_product_kJ_per_m3": 111, "spin_magnetisation_T": 0.75, "orbital_moments_μB": {"spins along c": {"Y": -0.006, "Fe": 0.055, "Ni": 0.05}, "spins along a": {"Y": -0.009, "Fe": 0.054, "Ni": 0.053}}}, "ground_state": {"method": "r²SCAN", "program": "dft", "energy_above_hull_meV_per_atom": 80, "magnetic_order": "ferromagnetic"}, "notes_on_the_results": {"notes": ["Spin–orbit coupling is added to the collinear state by second variation. In r²SCAN the spin moments within atomic spheres are Y −0.43, Fe 2.68, Ni 0.60 μB. The magnetic atoms are taken to be those of Fe and Ni.", "The easy axis is c. Spins at right angles to it, along a, cost 0.0173 meV per magnetic atom more, so K = 0.112 MJ/m³, to within about 0.017 from the k-points and how they are summed.", "In meV per magnetic atom, the energy along a less that along c is made of +0.060 from spin–orbit coupling in second variation with smearing, −0.005 from removing the smearing and −0.037 from the dipolar fields between the atoms (without a sample's shape). Half the change in each element's spin–orbit energy is Y +0.048, Fe +0.050, Ni −0.039. That splits what two elements cause together equally between them, and would add up to the first part if second order were exact.", "Orbital moments are means over a site's atoms, projected on orthogonalised (Löwdin) atomic orbitals, in second variation, and positive where parallel to the atom's spin.", "The dipolar part is summed over the spin density of the run without spin–orbit coupling. It leaves out each atom's field on itself, taking an atom to be all the points that lie nearest to it.", "In its projected form, r²SCAN sees the spin density only along the direction that is being tested, so a tilt of the spins away from that direction has no exchange field. Symmetry lets the spins cant when they lie along some of these directions. The projected form leaves out the energy of that canting, which can exceed the whole anisotropy, and reverse its sign.", "The finest k-mesh has 2,744 points. The directions' energies are summed on it by tetrahedra, which have no smearing but converge more slowly with the k-mesh. The density, the spin and orbital moments and the elements' shares have a Gaussian smearing of 0.1 eV. The PAW data and the cutoff, of 561 eV, are the defaults of the DFT code."]}, "run_times": {"this_property": ["r²SCAN single point (6 atoms, 7×7×7 k-mesh, spin-polarised): 34 s on 4 vCPUs (Intel Xeon).", "NumPy and SciPy, dipolar sum over the spin density: 7 s on 4 vCPUs (Intel Xeon).", "r²SCAN single point with force-theorem magnetic anisotropy, continued from the converged state (6 atoms, 7×7×7 k-mesh, 14×14×14 k-mesh for the non-self-consistent bands, spin-polarised): 5.1 min on 4 vCPUs (Intel Xeon).", "Together these used 23 vCPU-minutes."]}}